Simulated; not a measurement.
{"formula": "Cr3Al4", "space_group": "I4/mmm", "property": "surface energy and work function", "of": {"face": "(1 0 1)", "termination": "half a plane of Cr, with Al at 0.45 Å and Cr at 0.84 Å beneath it as cut"}, "method": {"name": "r²SCAN on a slab", "program": "dft", "known_error": "In our r²SCAN tests on four faces of Fe and Ni, work functions were 0.25 to 1.0 eV too low, and Fe's mean surface energy matched measurement; other magnets' are untested."}, "notes": ["The slab was started in the crystal's magnetic order, and no other was tried at the face.", "The surface stress is rough: in our test on one face of a metal, it went from 0.8 to 1.9 N/m with the mesh and the thickness.", "The moments are sizes, for each element's outermost atoms, however deep those lie. Each is within a sphere whose radius is about 0.4 of its atom's shortest bond, so a change in that bond at the face changes the value by that alone.", "The cut leaves half of one plane on each side, and a face that ends in a whole plane can have very different values.", "The slab is bare and stoichiometric. A learned potential (PET-OMat) chose its cut and starting positions, from which r²SCAN relaxed it. A reconstruction may have been missed, and no other thickness was tried.", "The remaining notes are on the crystal's structure and ground state.", "r²SCAN puts the magnetic metals Cr, Fe and Co too low in energy beside many of their compounds, so one that has been made can seem unstable, most of all where that element is among its competing phases.", "r²SCAN can give a metal moments that are too large, or that the real one lacks, and can choose the wrong order."], "structure": {"cell": {"a": 3.032, "c": 21.044}, "sites": [["Cr", "2a", 0, 0, 0], ["Cr", "4e", 0, 0, 0.2814], ["Al", "4e", 0, 0, 0.1485], ["Al", "4e", 0, 0, 0.4308]], "relaxed_in": "r²SCAN", "starting_structure": "a calculated one from the Alexandria database", "slab": {"atoms": 56, "thickness_A": 12.0, "surface_cell": {"a": 3.03, "b": 21.26, "gamma": 90.0}}}, "values": {"surface_energy_J_per_m2": 1.86, "work_function_eV": 4.06, "tensile_surface_stress_averaged_over_directions_N_per_m": 1.5, "outer_atoms_move_out_from_slab_middle_A": {"Cr": 0.19}, "moment_within_spheres_of_topmost_atoms_μB": {"Cr": 3.78}, "their_moment_within_spheres_in_the_crystal_μB": {"Cr": 2.3}}, "ground_state": {"method": "r²SCAN", "program": "dft", "energy_above_hull_meV_per_atom": 115, "magnetic_order": "antiferromagnetic"}, "notes_on_the_results": {"notes": ["The cut breaks 27.9 Cr–Al (2.59 to 3.13 Å), 24.8 Al–Al (2.72 to 3.03 Å) and 15.5 Cr–Cr (2.52 to 3.03 Å) bonds per nm², for the two new faces together.", "Another cut of this face gives 1.84 J/m²."]}, "run_times": {"this_property": ["The learned potential PET-OMat, first guess at the structure, which DFT may not use (14 atoms): 11 s on 4 vCPUs (AMD EPYC).", "The learned potential PET-OMat, screening and relaxations of candidate slabs, 4 runs: from 50 s (at most 96 atoms, 1 face) to 2.2 min (at most 96 atoms, 11 faces) on 16 vCPUs (AMD EPYC), summing to 5.2 min.", "r²SCAN relaxation in a fixed cell, 5 runs (spin-polarised, cell with vacuum): from 26 s (14 atoms, 144 k-points, 4 steps) to 8.8 min (56 atoms, 24 k-points, 7 steps) on 16 vCPUs (Intel Xeon), summing to 19 min.", "r²SCAN single point, 8 runs (spin-polarised): from 11 s (14 atoms, 1,296 k-points) to 7.4 min (56 atoms, 54 k-points, cell with vacuum) on 16 vCPUs, summing to 18 min.", "Together these used 11 vCPU-hours.", "These runs were for 5 cuts of its faces together."]}}